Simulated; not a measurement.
{"formula": "MoIr2", "space_group": "Pnma", "property": "optical response and colour of a metal", "method": {"name": "r²SCAN", "program": "dft", "known_error": "In our tests on 21 metals, its reflectance near 633 nm missed the measured one by 4 percentage points in the median, but by 19 to 28 in copper, TiN and AuAl₂, and in an earlier test by 38 in VN."}, "notes": ["The spectrum is that of independent particles, without local fields or spin–orbit coupling. The free electrons' damping isn't calculated, but taken as 0.1 eV. The transitions between bands are smeared by 0.1 eV, and their lifetimes, which would smooth peaks and dips, are left out.", "A reflectance is a flat surface's at normal incidence, and the colour is that of its mirror reflection in daylight. They and ε are means over polarisations. The film is free-standing and has that mean ε, and the sunlight is AM1.5G. The sphere is far smaller than the wavelength, and a value for a range is a mean over photon energy.", "The lowest plasmon is taken as the first energy at which ε₁ rises through zero with an ε₂ under 2, or under 5 if that zero is sharp. The strongest peak of energy loss can lie far higher. Over 8 eV ε₁ often grazes zero, so the plasmon can be many eV wide, and another zero could have counted. Its energy hasn't been tested against measurement."], "values": {"unscreened_plasma_energy_of_free_electrons_eV": 3.91, "least_unscreened_plasma_energy_over_polarisations_eV": 3.54, "polarisation_of_plasmon_and_onset": "along a", "lowest_plasmon_eV": 12.81, "interband_onset_eV": null, "reflectance_percent": {"450 nm": 65, "550 nm": 62, "633 nm": 62, "650 nm": 62}, "permittivity_at_633_nm": {"ε1": 12, "ε2": 42}, "interband_ε2": {"0.5 eV": 112, "0.75 eV": 71, "1 eV": 46, "1.25 eV": 41, "1.5 eV": 44, "2 eV": 42, "3 eV": 36, "5 eV": 14}, "colour_CIELAB": {"L*": 83, "a*": 0, "b*": -2, "C*": 2}, "sunlight_absorbed_by_an_opaque_piece_percent": 36, "daylight_through_a_10_nm_film_percent": 9, "width_of_hyperbolic_range_eV": 0.0, "absorption_of_a_small_sphere_in_water_um2_per_um3": {"400 to 700 nm": 6.1, "700 to 1350 nm": 2.8}, "mean_interband_ε2_from_800_to_2500_nm": 57}, "structure": {"cell": {"a": 4.782, "b": 4.375, "c": 8.335}, "sites": [["Mo", "4c", 0.1695, 0.25, 0.1579], ["Ir", "4c", 0.1597, 0.25, 0.829], ["Ir", "4c", 0.1662, 0.25, 0.4947]], "relaxed_in": "r²SCAN", "starting_structure": "a calculated one from the Alexandria database"}, "ground_state": {"method": "r²SCAN", "program": "dft", "energy_above_hull_meV_per_atom": 0, "magnetic_order": "none"}, "notes_on_the_results": {"notes": ["The free electrons' plasma energy is 3.91 eV (4.5 along a, 3.5 along b and 3.7 along c). The plasmon is given for light polarised along a, where the crystal conducts best. That polarisation's ε₁ first rises through zero at 1.30 eV, but with an ε₂ of 34 that is too damped to count as a plasmon. The lowest zero that is sharp, or has little loss, is the plasmon at 12.81 eV.", "For light polarised along a, the ε₂ of the transitions between bands is already over 1 at 0.3 eV, the lowest energy that is looked at, so no onset is given. A clear window, in which it stays under 1 just above the plasmon, is looked for only where the plasmon lies under 5 eV.", "At 633 nm, depending on the polarisation, it reflects 59% along a, 65% along b and 63% along c, a contrast of 6 points.", "The absorption of a small sphere of it in water has no strong, clear peak between 0.5 and 5 eV, but rises to 31 μm² per μm³ by 5 eV. The sphere's plasmon needs ε₁ near −3.5 and a small ε₂.", "From 0.33 eV to 1.29 eV, ε₁ is negative for one polarisation and positive for another, and that is the widest of several such stretches. But to count as hyperbolic it has to be larger in size than ε₂ in both, and no such range is 0.05 eV wide. Within that stretch it comes nearest at 0.61 eV, where ε is −62 + 119i along a, 52 + 99i along b and −9.6 + 77i along c."]}, "run_times": {"this_property": ["r²SCAN single point with independent-particle optics (12 atoms, 336 k-points, 168-point k-mesh for the optics, 212 bands, k·p interpolation between the k-points): 3.8 min on 4 vCPUs (AMD EPYC)."]}}